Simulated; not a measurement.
{"formula": "Pd2Pt5In", "space_group": "Pbam", "property": "plasma frequency and Fermi velocity", "method": {"name": "r²SCAN", "program": "The DFT code and BoltzTraP2 26.3.1", "known_error": "In our tests on 28 metals, its plasma frequencies missed the measured ones by 13% in the median and were mostly too high, most of all in the magnets Fe and FeSn, at 1.7 and 2.6 times the measured."}, "notes": ["BoltzTraP2 interpolated the bands from 2550 irreducible k-points. The sums over the Fermi surface are at 300 K, without spin–orbit coupling. The plasma frequency is Drude's, unscreened. All electrons are taken to have one mean free path λ, which isn't calculated. Correlations that make electrons heavier are left out."], "structure": {"cell": {"a": 5.596, "b": 11.242, "c": 3.974}, "sites": [["Pd", "4g", 0.2391, 0.3777, 0], ["Pt", "2b", 0, 0, 0.5], ["Pt", "4g", 0.234, 0.1296, 0], ["Pt", "4h", 0.0165, 0.7489, 0.5], ["In", "2d", 0, 0.5, 0.5]], "relaxed_in": "r²SCAN", "starting_structure": "a calculated one from the Alexandria database"}, "values": {"plasma_frequency_eV": 3.69, "rms_fermi_velocity_1e5_m_per_s": 2.6, "resistivity_times_mean_free_path_1e-16_ohm_m2": 11.5, "lowest_plasma_frequency_eV": 3.34, "highest_plasma_frequency_eV": 4.15, "resistivity_times_mean_free_path_along_best_axis_1e-16_ohm_m2": 9.98, "resistivity_times_mean_free_path_along_worst_axis_1e-16_ohm_m2": 12.9}, "ground_state": {"method": "r²SCAN", "program": "dft", "energy_above_hull_meV_per_atom": 17, "magnetic_order": "none"}, "notes_on_the_results": {"notes": ["The plasma frequency is 4.15 eV along a, 3.53 along b and 3.34 along c, with a root mean square of 3.69. On their own k-mesh, these sums have 1.21 states per eV and atom at the Fermi level.", "The resistivity times λ is 9.98 × 10⁻¹⁶ Ω m² along a, 12.1 along b and 12.9 along c, with a harmonic mean of 11.5."]}, "run_times": {"this_property": ["r²SCAN single point with band energies, 14 runs (16 atoms, 180 k-points): from 19 s (bands at 64 k-points) to 78 s (bands at 320 k-points) on 16 vCPUs (Intel Xeon), summing to 11 min.", "BoltzTraP2, band interpolation and Boltzmann transport, 5 runs (16 atoms, 18 bands): from 5 s (64 irreducible k-points) to 43 s (2,550 irreducible k-points) on 4 vCPUs (AMD EPYC), summing to 71 s.", "Together these used 2.9 vCPU-hours."]}}